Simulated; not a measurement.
{"formula": "RbAcZnTe3", "space_group": "P2_1/m", "property": "electric field gradients and quadrupole couplings", "method": {"name": "r²SCAN+rVV10", "program": "dft", "known_error": "In our tests on 74 crystals, 83 quadrupole couplings of various elements lay typically 10% from the measured ones, and within 25% four times in five, though small ones can be far off."}, "notes": ["The gradients are for atoms at rest. Vzz is the tensor's principal value of largest size. A coupling is the size of eQVzz/h, for the isotope's tabulated quadrupole moment Q (Stone, IAEA, INDC(NDS)-0833, 2021). A site's number counts its element's sites in the structure's order.", "Spin–orbit coupling is left out, which can move the gradients at and beside Te. In our tests it moved some heavy elements' by next to nothing, and Bi's in Bi₂Se₃ by over half.", "We haven't compared a gradient at Ac with measurement, so the known error doesn't cover it.", "The remaining notes are on the crystal's structure and ground state.", "The gap in r²SCAN+rVV10 is typically 20 to 30% too narrow, by our tests.", "With spin–orbit coupling a gap in r²SCAN+rVV10 is usually too narrow, so it needn't be nearer the real one than the gap without."], "caution": "Some of these results are doubtful; see the notes after them.", "structure": {"cell": {"a": 10.115, "b": 4.626, "c": 10.494, "beta": 104.46}, "sites": [["Rb", "2e", 0.2035, 0.25, 0.2447], ["Zn", "2e", 0.0799, 0.25, 0.611], ["Ac", "2e", 0.6763, 0.25, 0.1447], ["Te", "2e", 0.0906, 0.25, 0.8622], ["Te", "2e", 0.5446, 0.25, 0.8237], ["Te", "2e", 0.8148, 0.25, 0.4741]], "relaxed_in": "r²SCAN+rVV10", "starting_structure": "a calculated one from the Alexandria database"}, "values": {"sites": {"Rb": {"Vzz_1e21_V_per_m2": 2.02, "asymmetry": 0.42, "isotope": "87Rb", "quadrupole_coupling_size_MHz": 6.54, "highest_NQR_line_MHz": 3.36}, "Zn": {"Vzz_1e21_V_per_m2": -2.52, "asymmetry": 0.05, "Vzz_axis": "at 16° to its shortest bond (to Te)", "isotope": "67Zn", "quadrupole_coupling_size_MHz": 7.44, "highest_NQR_line_MHz": 2.23}, "Ac": {"Vzz_1e21_V_per_m2": 9.62, "asymmetry": 0.24}, "Te1": {"Vzz_1e21_V_per_m2": 28.4, "asymmetry": 0.13}, "Te2": {"Vzz_1e21_V_per_m2": -2.99, "asymmetry": 0.27}, "Te3": {"Vzz_1e21_V_per_m2": 16.8, "asymmetry": 0.93}}}, "ground_state": {"method": "r²SCAN+rVV10", "program": "dft", "energy_above_hull_meV_per_atom": 60, "magnetic_order": "none"}, "notes_on_the_results": {"notes": ["Where the asymmetry is near 1, Vzz's sign and axis say little."]}, "run_times": {"this_property": ["r²SCAN+rVV10 single point with electric field gradients (12 atoms, 80 k-points): 28 s on 16 vCPUs (Intel Xeon)."]}}